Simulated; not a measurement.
{"formula": "SnF2", "space_group": "P2_12_12_1", "property": "electronic permittivity and Born charges", "method": {"name": "HSE06 perturbation theory, with the ions held, on the structure from r²SCAN", "program": "dft", "known_error": "In our tests of HSE06 on 19 crystals without moments, the electronic permittivity was typically 2% from the measured one, and at worst 35% too low."}, "notes": ["Those differ slightly, which adds to the error of any difference between the runs, and can by itself fail a check.", "The indices and the reflectance, at normal incidence, hold well below the gap and above the vibrations, and the polarisability is by Clausius and Mossotti's relation. A single permittivity is a mean over directions, and the single index and the reflectance follow from the mean electronic permittivity. The principal indices are listed lowest first, and the birefringence is their spread.", "Tensors have x along a and y in the plane of a and b, and a Born tensor is that of the atom at its site's listed position, with a row for each direction of the field. An element's sites are numbered in the structure's order.", "The structure's stability wasn't tested in HSE06.", "The values leave out spin–orbit coupling.", "The remaining notes are on the crystal's structure and ground state.", "A real form can lie above another if it is made at high pressure or temperature. DFT can also misrank two forms, as r²SCAN puts rutile above anatase, and hcp Co above bcc.", "The gap of a halide in r²SCAN is typically 25 to 35% too narrow, by our tests."], "caution": "Some of these results are doubtful; see the notes after them.", "values": {"electronic_permittivity": 3.14, "refractive_index": 1.77, "principal_refractive_indices": [1.759, 1.777, 1.778], "birefringence": 0.02, "reflectance_below_the_gap": 0.077, "electronic_polarisability_Å3_per_formula_unit": 5.44, "electronic_permittivity_tensor": [[3.09, 0, 0], [0, 3.16, 0], [0, 0, 3.16]], "born_charges_e": [{"site": "Sn", "mean": 3.0, "tensor": [[3.06, 0.33, -0.16], [0.26, 3.14, -0.13], [-0.23, -0.26, 2.82]]}, {"site": "F1", "mean": -1.5, "tensor": [[-1.51, -0.82, 0.67], [-0.63, -1.61, 0.51], [0.78, 0.75, -1.36]]}, {"site": "F2", "mean": -1.51, "tensor": [[-1.54, 0.69, -0.52], [0.93, -1.52, 0.74], [-0.77, 0.8, -1.45]]}]}, "structure": {"cell": {"a": 4.943, "b": 5.164, "c": 8.584}, "sites": [["Sn", "4a", 0.2446, -0.0005, 0.3773], ["F", "4a", 0.0437, 0.6252, 0.4698], ["F", "4a", 0.1039, 0.2637, 0.7159]], "relaxed_in": "r²SCAN", "starting_structure": "a calculated one from the Materials Project"}, "ground_state": {"method": "r²SCAN", "program": "dft", "energy_above_hull_meV_per_atom": 8, "magnetic_order": "none"}, "notes_on_the_results": {"notes": ["The field's k-mesh was a little too coarse. So HSE06's response is corrected by two thirds of the change that r²SCAN shows from that mesh to a converged one, since HSE06's electronic permittivity changed by about that share in our tests. Uncorrected, the mean electronic permittivity is 3.13.", "The remaining notes are on the crystal's structure and ground state.", "The crystal lies 8 meV per atom above another structure of this formula, one from our own calculations in space group Pbcn."]}, "run_times": {"this_property": ["HSE06 single point (12 atoms, 18 k-points): 10 s on 16 vCPUs (AMD EPYC).", "HSE06 DFPT permittivity and Born charges with their ground state (12 atoms, 18 k-points): 7.8 min on 16 vCPUs (AMD EPYC).", "r²SCAN DFPT permittivity and Born charges with their ground state (12 atoms, 18 k-points): 55 s on 4 vCPUs (AMD EPYC).", "r²SCAN DFPT permittivity and Born charges with their ground state (12 atoms, 48 k-points, further k-points of its own for the field's response): 10 s on 16 vCPUs (AMD EPYC).", "Together these used 2.2 vCPU-hours."]}}